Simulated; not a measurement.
{"formula": "Ga2AsP", "space_group": "I-42d", "property": "point defect", "of": {"defect": "P vacancy"}, "method": {"name": "DD-RSH-CAM supercell at one k-point, with the atoms held where r²SCAN left them after a search in PBEsol, and corrected for its size", "program": "VASP 6.6.1, with our DFT code for the band gap and the permittivities, and pydefect 0.10.1 for the correction", "known_error": "Seven anion vacancies' levels were 0.2 eV from measured ones on average."}, "notes": ["Charges from +3 to −3 were calculated, in a supercell of 48 atoms whose images lie 10.4 Å apart. There, at one mean-value k-point, away from Γ, VASP relaxed 19 defect structures with PBEsol, and then, with r²SCAN, the best at each charge that the defect held. A relaxation stops, often at its first step in the second functional, once it is predicted to gain under 4 meV more in the first or 8 meV in the second, and that gain is counted. One that runs out of steps may have up to 50 meV left. The size correction (after Kumagai and Oba) uses a static permittivity of 12.3 to 12.4 by axis.", "The remaining notes are on the crystal's structure and ground state.", "The gap in r²SCAN is typically 20 to 30% too narrow, by our tests."], "caution": "Some of these results are doubtful; see the notes after them.", "values": {"host_band_gap_eV": 2.13, "stable_charges": [3, 1, -1, -3], "further_charges_may_be_stable": true, "transition_levels": [{"charges": "+3/+1", "above_valence_band_eV": 0.03, "below_conduction_band_eV": 2.1}, {"charges": "+1/-1", "above_valence_band_eV": 0.93, "below_conduction_band_eV": 1.2}, {"charges": "-1/-3", "above_valence_band_eV": 1.97, "below_conduction_band_eV": 0.16}]}, "structure": {"cell": {"a": 5.558, "c": 11.104}, "sites": [["Ga", "8d", 0.2621, 0.25, 0.125], ["As", "4a", 0, 0, 0], ["P", "4b", 0, 0, 0.5]], "relaxed_in": "r²SCAN", "starting_structure": "a calculated one from the Alexandria database"}, "ground_state": {"method": "r²SCAN", "program": "our DFT code", "energy_above_hull_meV_per_atom": 3, "magnetic_order": "none"}, "notes_on_the_results": {"notes": ["VASP then ran DD-RSH-CAM on seven of the defect's structures and on the perfect cell, with the atoms held. Those are the states that were stable in r²SCAN or might become so, and the hybrid hasn't tested any other charge. The valence-band top is the perfect cell's highest level, moved by r²SCAN's step from its k-point to the true top, and the gap of 2.1 eV is DD-RSH-CAM's by our DFT code. DD-RSH-CAM's share of exact exchange falls from 100% at short range to 10% at long range, which is the inverse of the crystal's electronic permittivity, and is half way between at 0.4 Å.", "As the Fermi level rises through the gap, the defect's charge goes from +3 to +1, then −1, then −3. (+3/+1) lies 0.03 eV above the valence-band top and 2.10 eV below the conduction-band bottom. It takes more than one electron at once (negative U), and there the charge +2 lies 0.12 eV higher. (+1/−1) lies 0.93 eV above the valence-band top and 1.20 eV below the conduction-band bottom. It takes more than one electron at once, but there the charge 0 lies 0.10 eV higher, so near that a negative U isn't shown. (−1/−3) lies 1.97 eV above the valence-band top and 0.16 eV below the conduction-band bottom. It takes more than one electron at once, but there the charge −2 lies 0.01 eV higher, so near that a negative U isn't shown.", "Counting from the valence-band top, the study from r²SCAN's energies, in HSE06's gap of 2.1 eV, has (+1/−1) at 0.80 eV; (−1/−2) at 1.78 eV; (−2/−3) at 1.79 eV. That puts (+1/−1) 1.25 eV, (−1/−2) 0.27 eV and (−2/−3) 0.26 eV below HSE06's conduction-band bottom.", "At a charge of +3, its 4 nearest Ga (at first 2.37 Å away) move about 0.5 Å outwards. At a charge of +1, its 4 nearest Ga (at first 2.37 Å away) move by up to 0.4 Å outwards and 0.4 Å inwards. At a charge of −1, its 4 nearest Ga (at first 2.37 Å away) move about 0.3 Å inwards. At a charge of −3, its 4 nearest Ga (at first 2.37 Å away) move about 0.55 Å inwards.", "That near the valence-band top, and at so high a charge, (+3/+1) may not lie in the gap at all, given the error of the correction for the cell's size. That near the conduction-band bottom, and at so high a charge, (−1/−3) may not lie in the gap at all, given the error of the correction for the cell's size.", "The remaining notes are on the crystal's structure and ground state.", "An estimate puts this formula's other structure higher. It rests on a stored DFT result in our DFT code's r²SCAN+rVV10, shifted by a fit to the scale of our DFT code's r²SCAN. Only the shift depends on a structure that a learned potential relaxed."]}, "run_times": {"this_property": ["Our DFT code, r²SCAN DFPT permittivity and Born charges with their ground state (8 atoms, 5×5×5 k-mesh, 8×8×8 k-mesh for the density and further k-points of its own for the field's response): 27 s on 16 vCPUs (AMD EPYC).", "Our DFT code, RPA@r²SCAN dielectric matrix at one q-point with its ground state (8 atoms, 4 k-points, 715 empty bands, 150 eV screening cutoff): 23 s on 16 vCPUs (Intel Xeon).", "Our DFT code, DD-RSH-CAM single point (8 atoms, 75 k-points): 38 s on 16 vCPUs (Intel Xeon).", "Our DFT code, DD-RSH-CAM's screened stand-in single point with band energies (8 atoms, 75 k-points, bands at 3 k-points): 60 s on 16 vCPUs (Intel Xeon).", "Our DFT code, r²SCAN single point (8 atoms, 75 k-points): 8 s on 4 vCPUs (Intel Xeon).", "Our DFT code, HSE06 single point with band energies (8 atoms, 75 k-points, bands at 3 k-points): 26 s on 16 vCPUs (AMD EPYC).", "Our DFT code, r²SCAN single point with band energies (8 atoms, 147 k-points, bands at 4 k-points): 10 s on 4 vCPUs (Intel Xeon).", "Our DFT code, r²SCAN DFPT Γ-point phonons, permittivity and Born charges with their ground state (8 atoms, 5×5×5 k-mesh, 8×8×8 k-mesh for the density and further k-points of its own for the field's response): 42 s on 16 vCPUs (AMD EPYC).", "pydefect, finite-size charge corrections, 28 runs: 1 to 4 s each on 4 vCPUs, summing to 58 s.", "Its runs, timed or not, include those on the perfect crystal, and the semilocal search for the defect's structures."]}}